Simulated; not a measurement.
{"formula": "Cs4CaMn3F12", "space_group": "Im-3m", "property": "magnetic ordering temperature, exchange couplings and magnons", "method": {"name": "r²SCAN+U (U = 1.7 eV on Mn) fit to collinear orders' energies, with a classical Monte Carlo", "program": "The DFT code and UppASD 6.0.2", "known_error": "On oxides and fluorides with a U it was mostly too low, and came within a quarter of the measured ordering temperature for 7 of 9 in our first test but only 1 of 11 in a second, where it gave 0.1 to 2 times the measured one, and it was far too high for a ferromagnetic iodide."}, "notes": ["The couplings are from the energies of collinear orders, with the relaxed crystal held. 11 runs were made, in cells of up to 40 atoms. The k-meshes have 18 to 27 points.", "The magnons are from linear spin-wave theory without anisotropy.", "The Curie–Weiss temperature is much rougher than an ordering temperature, and can have the wrong sign where couplings compete.", "A coupling's neighbours are the number of such pairs that an atom of its first site has, on average.", "With the same couplings, quantum spins S would have mean-field and Curie–Weiss temperatures (S + 1)/S times as large as these classical ones.", "With a U the couplings and magnons may still be too strong. Classical spins order too low, which can hide that in the temperature.", "The remaining notes are on the crystal's structure and ground state.", "In our tests on five chlorides and bromides, the gap in r²SCAN with a U was up to 1.5 eV too narrow. We have tested no fluoride, whose gap may be several eV too narrow.", "r²SCAN+U can choose the wrong magnetic order, or give one to a crystal that really has none."], "values": {"neel_temperature_K": 34, "mean_field_temperature_K": 53, "curie_weiss_temperature_K": -55, "model_keeps_the_order": true, "magnon_bandwidth_meV": 5.5, "fastest_magnon_speed_km_per_s": 2.1, "mean_spins_with_what_they_induce_μB": {"Mn": 5.0}, "chief_couplings": [{"pair": "Mn–Mn", "distance_Å": 4.38, "neighbours": 4, "spins": "opposed", "J_meV": -3.51}, {"pair": "Mn–Mn", "distance_Å": 6.19, "neighbours": 8, "spins": "parallel", "J_meV": -0.03}, {"pair": "Mn–Mn", "distance_Å": 7.58, "neighbours": 8, "spins": "opposed", "J_meV": 0.0}, {"pair": "Mn–Mn", "distance_Å": 8.75, "neighbours": 2, "spins": "parallel", "J_meV": -0.01}, {"pair": "Mn–Mn", "distance_Å": 8.75, "neighbours": 4, "spins": "parallel", "J_meV": 0.0}]}, "structure": {"cell": {"a": 8.755}, "sites": [["Cs", "8c", 0.25, 0.25, 0.25], ["Ca", "2a", 0, 0, 0], ["Mn", "6b", 0, 0.5, 0.5], ["F", "12d", 0.25, 0, 0.5], ["F", "12e", 0.2582, 0, 0]], "relaxed_in": "r²SCAN+U (U = 1.7 eV on Mn)", "starting_structure": "a calculated one from the Alexandria database"}, "ground_state": {"method": "r²SCAN+U", "program": "dft", "energy_above_hull_meV_per_atom": 2, "magnetic_order": "antiferromagnetic"}, "notes_on_the_results": {"notes": ["They are fitted to E = −Σ J e·e over pairs of unit vectors, so a positive J favours parallel spins. There are 5 couplings, out to 8.8 Å, which take in those of longer bonds. The fit misses the energies by 0.00 meV per spin, where those energies span 14 meV per spin.", "All of one atom's couplings add up to: Mn +13.8 meV. In such a sum each counts as positive where it favours this order. In the model, parallel spins lie 14 meV per spin above this order, with the structure held.", "In the model this order is stable against every small turn, so no spiral, canting or other order lies lower."]}, "run_times": {"this_property": ["r²SCAN+U single point, 4 runs (3×3×3 k-mesh, spin-polarised): from 16 s (20 atoms) to 32 s (40 atoms) on 4 vCPUs (Intel Xeon), summing to 97 s.", "r²SCAN+U single point, 7 runs (40 atoms, spin-polarised): from 20 s to 30 s (both of those: 18 k-points) on 16 vCPUs (Intel Xeon), summing to 3.0 min.", "UppASD, classical Heisenberg Monte Carlo temperature scan with the model's ground state and spin waves (6 spins and 78 couplings per cell, supercells of some thousands of spins): 17 s on 16 vCPUs (AMD EPYC).", "Together these used 59 vCPU-minutes."]}}